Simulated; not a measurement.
{"formula": "Fe2HfGe", "space_group": "Fm-3m", "property": "magnetic ground state among collinear orders", "method": {"name": "r²SCAN", "program": "dft", "known_error": "On insulators without a U in our tests, it told rightly whether a magnet has a net moment or is an antiferromagnet in 124 of 135, missed measured ordered moments by 0.4 μB on average, and gave an order to 9 of 22 that really have none. Its competing phases and elements may have used any of our builds. Put on one zero, their energies agreed within 0.13 meV per atom in nine of ten, but about one magnetic run in fifty ended in another state."}, "notes": ["The moments are spins alone, and a site's is that within a sphere whose radius is about 0.4 of its atom's shortest bond.", "The values with spin–orbit coupling rest on a further run, with no atom moved and the spins started along c. All the others leave it out.", "r²SCAN puts the magnetic metals Cr, Fe and Co too low in energy beside many of their compounds, so one that has been made can seem unstable, most of all where that element is among its competing phases.", "In an intermetallic compound, boride, carbide or silicide of a transition metal, the gap in r²SCAN can be too wide as well as too narrow."], "values": {"magnetic_order": "antiferromagnetic", "kind_of_order_is_decided_in_this_method": true, "net_moment_μB_per_formula_unit": 0.0, "site_moments_μB": {"Fe": [0.29, -0.29]}, "with_spin_orbit": {"sizes_of_spin_moments_μB": {"Fe": 0.28}}, "without_it_on_the_same_k_points": {"sizes_of_spin_moments_μB": {"Fe": 0.29}}}, "structure": {"cell": {"a": 5.938}, "sites": [["Fe", "8c", 0.25, 0.25, 0.25], ["Hf", "4a", 0, 0, 0], ["Ge", "4b", 0.5, 0.5, 0.5]], "relaxed_in": "r²SCAN", "starting_structure": "a calculated one from the Alexandria database"}, "ground_state": {"method": "r²SCAN", "program": "dft", "energy_above_hull_meV_per_atom": 275}, "notes_on_the_results": {"notes": ["Spins are opposed in all of the Fe–Fe pairs at 2.97 Å and in none at 4.20 Å. The spins form alternating (111) layers, 1.7 Å apart.", "This is the lowest state found from 19 collinear starts. With the two compared states relaxed and with the full k-points, this state lies 159 meV per Fe below parallel spins."]}}